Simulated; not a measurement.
{"material": "amorphous Sc₀.₈Ti₀.₂O₀.₉₇N₀.₄₂ on SiGe", "family": "amorphous insulators on silicon, germanium and other cubic channels", "design": {"channel": "SiGe", "host": "Sc", "guest": "Ti", "share": 0.2, "nitrogen": 0.3}, "what": "one periodic stack of amorphous Sc₀.₈Ti₀.₂O₀.₉₇N₀.₄₂ and SiGe(001), with two interfaces", "formula": "Sc43Ti11Ge44N27O62Si44", "method": "A stack is periodic, with two abrupt interfaces on SiGe(001), and has no native oxide, interlayer, hydrogen or fixed charge. The insulator has just enough extra anions to take the electrons of the faces' cut bonds. The channel is an unstrained, ordered cell of eight atoms, and not a random alloy. The insulator was melted and quenched between the faces by the learned potential PET-MAD, with every mass set to 25 u, under restraints that keep the channel whole, its back bonds free of anions, the anions apart and the film unpolarised. Then r²SCAN relaxed it for up to about eight steps at one k-point, with the channel's inner planes held, and lined up the two sides by the potentials at their atoms. The insulator's edges are medians over 6 cells of the glass alone, which PET-MAD quenched and r²SCAN relaxed. They are from PBE0 with 1/ε∞ of exact exchange, in one snapshot of PET-MAD's zero-point and 300 K vibrations. The channel's edges are HSE06's at r²SCAN's lattice, with the valence edge raised as spin–orbit coupling raises r²SCAN's. The code is our DFT code, but for the channel's lattice and spin–orbit shift and the glass's ε∞, which are VASP's.", "check_against_measurements": {"summary": "This method failed its check, against internal photoemission from one group on 12 channels and photoemission from seven groups on silicon. Between channels, a change in the insulator's conduction edge over the channel's valence edge was 0.68 eV off (root mean square), where 0.5 was allowed and predicting no change gives 0.70. A change of insulator was 0.69 eV off for electrons, against 0.64, and 0.87 for holes, against 0.92. Without silica, both were about twice as far off as predicting no change. Against internal photoemission, the conduction edges of insulators other than silica lay 0.5 eV too low on silicon, on average, and 0.5 eV too high on germanium. Barriers for holes were 0.7 eV too high on average, and Al₂O₃'s and HfO₂'s on silicon 0.9 to 2.3 eV too high. Nine of the alloy channels weren't compared, SiGe among them. The channel's gap, which the barrier for electrons subtracts, is unchecked, as are the density, the permittivity and the bonds.", "properties": {}}, "caveats": ["The potential feels no long-range field, and it sets where the ions near the interface end up, and so the interface's dipole. Melting eight pairs again in r²SCAN moved their mean barriers by up to 0.7 eV, and the standard errors leave that out.", "A stack has a gap if r²SCAN gives it over 0.3 eV at its one k-point. The others are averaged in, and the mean is unsound if they are the majority.", "By our own rule, a cell is partly crystallised if its cations' strongest Bragg peak is over half a perfect crystal's. Glassy ones have 0.15 to 0.4 of it, and some lie between.", "The hybrid's gaps of these glasses can miss those of real films by about 2 eV either way. Silica's is 9.9 eV against a measured 8.9 (Afanas'ev and Stesmans, 2000)."], "this_stack": {"electron_barrier_ev": 1.223, "hole_barrier_ev": 1.741, "r2scan_gap_at_one_k_point_ev": 0.921}, "mean_of_all_stacks": {"electron_barrier_ev": 1.303, "hole_barrier_ev": 1.661, "percent_with_a_gap": 90.0}, "partly_crystallised": false, "strongest_bragg_peak_of_the_cations": 0.176, "mean_atom_of_the_channel_faces": {"bonds_to_insulator_anions": 2.0, "bonds_to_insulator_cations": 0.062, "bonds_along_the_face": 0.0, "share_with_under_four_bonds": 0.0}, "largest_force_left_ev_angstrom": 0.101, "quench_ps": 13.8, "structure_from_learned_potential": {"lattice_angstrom": [[11.106, 0.0, 0.0], [0.0, 11.106, 0.0], [0.0, 0.0, 30.621]], "sites_fractional": [["Si", 0.0335, 0.0054, 0.4474], ["Ge", 0.2292, 0.2304, 0.4435], ["Si", 0.0138, 0.5192, 0.4633], ["Ge", 0.216, 0.7183, 0.453], ["Si", 0.5325, 0.0162, 0.4685], ["Ge", 0.7277, 0.239, 0.4613], ["Si", 0.5287, 0.523, 0.4541], ["Ge", 0.7407, 0.7392, 0.4579], ["Si", 0.1067, 0.3809, 0.4083], ["Ge", 0.3887, 0.1082, 0.4111], ["Si", 0.1275, 0.8657, 0.4027], ["Ge", 0.3794, 0.6238, 0.4107], ["Si", 0.624, 0.3757, 0.41], ["Ge", 0.8779, 0.1253, 0.4131], ["Si", 0.6227, 0.8812, 0.4142], ["Ge", 0.8823, 0.6235, 0.4123], ["Si", 0.9959, 0.2496, 0.3636], ["Ge", 0.2534, 0.9982, 0.3621], ["Si", 0.9982, 0.7456, 0.3621], ["Ge", 0.2473, 0.499, 0.3644], ["Si", 0.5032, 0.2471, 0.3649], ["Ge", 0.7477, 0.0015, 0.3658], ["Si", 0.5022, 0.7543, 0.3656], ["Ge", 0.7506, 0.5006, 0.3648], ["Si", 0.1223, 0.125, 0.3174], ["Ge", 0.3778, 0.375, 0.3174], ["Si", 0.1223, 0.625, 0.3174], ["Ge", 0.3778, 0.875, 0.3174], ["Si", 0.6223, 0.125, 0.3174], ["Ge", 0.8778, 0.375, 0.3174], ["Si", 0.6223, 0.625, 0.3174], ["Ge", 0.8778, 0.875, 0.3174], ["Si", 0.0027, 0.0, 0.272], ["Ge", 0.2472, 0.25, 0.272], ["Si", 0.0027, 0.5, 0.272], ["Ge", 0.2472, 0.75, 0.272], ["Si", 0.5027, 0.0, 0.272], ["Ge", 0.7472, 0.25, 0.272], ["Si", 0.5027, 0.5, 0.272], ["Ge", 0.7472, 0.75, 0.272], ["Si", 0.1223, 0.375, 0.2267], ["Ge", 0.3778, 0.125, 0.2267], ["Si", 0.1223, 0.875, 0.2267], ["Ge", 0.3778, 0.625, 0.2267], ["Si", 0.6223, 0.375, 0.2267], ["Ge", 0.8778, 0.125, 0.2267], ["Si", 0.6223, 0.875, 0.2267], ["Ge", 0.8778, 0.625, 0.2267], ["Si", 0.0027, 0.25, 0.1813], ["Ge", 0.2472, 0.0, 0.1813], ["Si", 0.0027, 0.75, 0.1813], ["Ge", 0.2472, 0.5, 0.1813], ["Si", 0.5027, 0.25, 0.1813], ["Ge", 0.7472, 0.0, 0.1813], ["Si", 0.5027, 0.75, 0.1813], ["Ge", 0.7472, 0.5, 0.1813], ["Si", 0.1223, 0.125, 0.136], ["Ge", 0.3778, 0.375, 0.136], ["Si", 0.1223, 0.625, 0.136], ["Ge", 0.3778, 0.875, 0.136], ["Si", 0.6223, 0.125, 0.136], ["Ge", 0.8778, 0.375, 0.136], ["Si", 0.6223, 0.625, 0.136], ["Ge", 0.8778, 0.875, 0.136], ["Si", 0.0093, 0.9962, 0.0898], ["Ge", 0.2485, 0.2482, 0.0886], ["Si", 0.0036, 0.5021, 0.0911], ["Ge", 0.2469, 0.7516, 0.089], ["Si", 0.5, 0.9999, 0.0899], ["Ge", 0.7424, 0.2519, 0.0903], ["Si", 0.4985, 0.5027, 0.0888], ["Ge", 0.7453, 0.7509, 0.0906], ["Si", 0.1208, 0.376, 0.0453], ["Ge", 0.3755, 0.1208, 0.0419], ["Si", 0.1266, 0.8764, 0.0403], ["Ge", 0.3813, 0.6332, 0.0423], ["Si", 0.6076, 0.3705, 0.0429], ["Ge", 0.884, 0.1259, 0.0489], ["Si", 0.6107, 0.8642, 0.0452], ["Ge", 0.8864, 0.6372, 0.047], ["Si", 0.9754, 0.2729, 0.0035], ["Ge", 0.2659, 0.9879, 0.99], ["Si", 0.0228, 0.7337, 0.9959], ["Ge", 0.2313, 0.5195, 0.0003], ["Si", 0.5185, 0.2167, 0.9951], ["Ge", 0.7378, 0.0066, 0.0097], ["Si", 0.4808, 0.7696, 0.9913], ["Ge", 0.7606, 0.4935, 0.0097], ["Sc", 0.6231, 0.3554, 0.8573], ["N", 0.0013, 0.9834, 0.8857], ["O", 0.278, 0.6856, 0.681], ["N", 0.6638, 0.236, 0.7041], ["Ti", 0.2679, 0.0711, 0.6697], ["Sc", 0.0123, 0.6213, 0.5561], ["N", 0.5278, 0.729, 0.8568], ["N", 0.3292, 0.2467, 0.6682], ["Sc", 0.0576, 0.458, 0.7458], ["N", 0.5244, 0.7066, 0.9442], ["Sc", 0.4593, 0.3008, 0.616], ["O", 0.985, 0.8712, 0.706], ["Sc", 0.8626, 0.8806, 0.9101], ["O", 0.4378, 0.3672, 0.7473], ["O", 0.5214, 0.9994, 0.8923], ["O", 0.7701, 0.4822, 0.8689], ["O", 0.9705, 0.3072, 0.7737], ["O", 0.1157, 0.6253, 0.9849], ["O", 0.8348, 0.0393, 0.5483], ["N", 0.973, 0.4583, 0.5127], ["Sc", 0.8745, 0.3819, 0.5648], ["Sc", 0.3782, 0.1404, 0.8949], ["Sc", 0.092, 0.1619, 0.7701], ["Sc", 0.5983, 0.0491, 0.8201], ["Ti", 0.6079, 0.9198, 0.6403], ["O", 0.5959, 0.4866, 0.6759], ["O", 0.1158, 0.1358, 0.6398], ["N", 0.5987, 0.1485, 0.488], ["O", 0.4739, 0.456, 0.4979], ["O", 0.6715, 0.6419, 0.765], ["O", 0.4772, 0.217, 0.9442], ["O", 0.2779, 0.4802, 0.9459], ["O", 0.2804, 0.5401, 0.8551], ["N", 0.6181, 0.0698, 0.6113], ["O", 0.7188, 0.3572, 0.7929], ["Sc", 0.1551, 0.4069, 0.5259], ["O", 0.9687, 0.2095, 0.8538], ["O", 0.2882, 0.9606, 0.5629], ["Sc", 0.9759, 0.4952, 0.6516], ["N", 0.2749, 0.2832, 0.4968], ["Ti", 0.5011, 0.5127, 0.5595], ["N", 0.913, 0.1179, 0.7127], ["N", 0.5013, 0.2106, 0.8443], ["N", 0.3758, 0.1928, 0.5706], ["O", 0.623, 0.8905, 0.7828], ["O", 0.7846, 0.7056, 0.6879], ["Sc", 0.2981, 0.9746, 0.7836], ["O", 0.2312, 0.2542, 0.8883], ["N", 0.181, 0.9075, 0.6499], ["Ti", 0.9003, 0.8936, 0.5339], ["O", 0.6321, 0.5923, 0.5837], ["Sc", 0.4521, 0.0286, 0.5781], ["O", 0.9116, 0.0021, 0.6358], ["O", 0.6393, 0.1295, 0.9892], ["N", 0.9849, 0.7997, 0.5776], ["O", 0.6334, 0.6157, 0.4705], ["N", 0.7748, 0.7876, 0.5138], ["Sc", 0.181, 0.4263, 0.8911], ["O", 0.7528, 0.0038, 0.867], ["O", 0.1003, 0.2551, 0.5598], ["Ti", 0.0306, 0.0275, 0.6845], ["N", 0.2558, 0.7385, 0.588], ["Sc", 0.629, 0.7568, 0.5549], ["O", 0.8079, 0.227, 0.6005], ["N", 0.1252, 0.6099, 0.4854], ["O", 0.0393, 0.6743, 0.6506], ["Ti", 0.446, 0.839, 0.8894], ["N", 0.9997, 0.4553, 0.8874], ["Sc", 0.6397, 0.7903, 0.7249], ["Sc", 0.8377, 0.9693, 0.7505], ["Sc", 0.6562, 0.6269, 0.6473], ["O", 0.2035, 0.3274, 0.7572], ["O", 0.9003, 0.4705, 0.7108], ["Sc", 0.8512, 0.3936, 0.9226], ["O", 0.4958, 0.9457, 0.514], ["O", 0.9734, 0.7874, 0.9505], ["O", 0.2399, 0.1308, 0.8082], ["Sc", 0.1605, 0.3082, 0.6251], ["Ti", 0.1225, 0.7406, 0.6971], ["N", 0.3865, 0.4715, 0.5999], ["Sc", 0.8557, 0.6278, 0.7452], ["Sc", 0.039, 0.8142, 0.7856], ["N", 0.3192, 0.9037, 0.8475], ["O", 0.7516, 0.5321, 0.9534], ["O", 0.8517, 0.7933, 0.78], ["O", 0.0717, 0.0137, 0.5579], ["Ti", 0.1445, 0.8795, 0.5909], ["O", 0.5386, 0.7578, 0.6728], ["O", 0.8686, 0.3727, 0.9929], ["Ti", 0.9084, 0.0598, 0.8408], ["Sc", 0.7688, 0.1287, 0.6587], ["Sc", 0.2688, 0.7169, 0.8307], ["O", 0.9762, 0.9111, 0.4815], ["O", 0.7325, 0.2615, 0.9004], ["Sc", 0.6614, 0.0993, 0.9177], ["Sc", 0.2114, 0.1242, 0.5359], ["Sc", 0.7026, 0.1571, 0.5549], ["O", 0.8806, 0.5428, 0.5956], ["O", 0.4884, 0.8464, 0.5936], ["Sc", 0.4543, 0.2746, 0.5151], ["N", 0.2304, 0.03, 0.9336], ["O", 0.2222, 0.8121, 0.7724], ["Sc", 0.8948, 0.8108, 0.6406], ["Sc", 0.9724, 0.1297, 0.5911], ["O", 0.9829, 0.3358, 0.6245], ["O", 0.7222, 0.811, 0.6121], ["O", 0.7812, 0.2876, 0.5142], ["Sc", 0.6059, 0.406, 0.731], ["N", 0.9918, 0.0014, 0.792], ["Ti", 0.3571, 0.7981, 0.5443], ["N", 0.1828, 0.06, 0.7218], ["O", 0.7608, 0.101, 0.7897], ["Sc", 0.6828, 0.7523, 0.8181], ["O", 0.5692, 0.3463, 0.5646], ["O", 0.2953, 0.7428, 0.9033], ["N", 0.1656, 0.4452, 0.6782], ["O", 0.1326, 0.1004, 0.4695], ["O", 0.131, 0.4983, 0.5839], ["N", 0.4258, 0.9935, 0.6648], ["O", 0.0069, 0.2332, 0.9542], ["Sc", 0.171, 0.8838, 0.8935], ["Sc", 0.5371, 0.0962, 0.7085], ["N", 0.056, 0.6536, 0.7419], ["Sc", 0.8067, 0.2417, 0.7493], ["O", 0.7971, 0.7296, 0.8759], ["Sc", 0.9449, 0.6142, 0.8605], ["Sc", 0.8922, 0.3757, 0.8285], ["O", 0.3911, 0.883, 0.9801], ["Sc", 0.3601, 0.8194, 0.6474], ["O", 0.0859, 0.7413, 0.846], ["Ti", 0.2933, 0.3655, 0.7083], ["Sc", 0.3933, 0.5841, 0.9081], ["Sc", 0.6554, 0.6155, 0.9047], ["Sc", 0.0889, 0.1473, 0.9059], ["O", 0.9339, 0.5366, 0.8017], ["O", 0.535, 0.482, 0.8913], ["O", 0.4576, 0.0817, 0.7682], ["N", 0.684, 0.9655, 0.6942], ["O", 0.2744, 0.8129, 0.4942], ["O", 0.767, 0.9746, 0.9535], ["Sc", 0.3807, 0.2398, 0.7945], ["O", 0.4668, 0.674, 0.5347], ["Sc", 0.2466, 0.5774, 0.6264]]}, "structure_after_r2scan": {"lattice_angstrom": [[11.106, 0.0, 0.0], [0.0, 11.106, 0.0], [0.0, 0.0, 30.621]], "sites_fractional": [["Si", 0.0319, 0.0054, 0.4461], ["Ge", 0.2278, 0.2315, 0.4418], ["Si", 0.0155, 0.5224, 0.4631], ["Ge", 0.2167, 0.7196, 0.4509], ["Si", 0.5326, 0.0191, 0.4653], ["Ge", 0.7286, 0.2421, 0.4598], ["Si", 0.5284, 0.5233, 0.4531], ["Ge", 0.7365, 0.7417, 0.4561], ["Si", 0.1051, 0.3806, 0.4082], ["Ge", 0.3865, 0.1109, 0.4102], ["Si", 0.126, 0.8658, 0.4019], ["Ge", 0.3785, 0.6237, 0.4101], ["Si", 0.6251, 0.377, 0.409], ["Ge", 0.8766, 0.1264, 0.4128], ["Si", 0.622, 0.8817, 0.4124], ["Ge", 0.882, 0.6263, 0.4128], ["Si", 0.9953, 0.2496, 0.363], ["Ge", 0.2524, 0.9977, 0.3614], ["Si", 0.9975, 0.7457, 0.3615], ["Ge", 0.2467, 0.4978, 0.364], ["Si", 0.5033, 0.2479, 0.3641], ["Ge", 0.7485, 0.0012, 0.3647], ["Si", 0.5011, 0.7535, 0.3647], ["Ge", 0.7518, 0.5024, 0.3642], ["Si", 0.1223, 0.125, 0.3174], ["Ge", 0.3778, 0.375, 0.3174], ["Si", 0.1223, 0.625, 0.3174], ["Ge", 0.3778, 0.875, 0.3174], ["Si", 0.6223, 0.125, 0.3174], ["Ge", 0.8778, 0.375, 0.3174], ["Si", 0.6223, 0.625, 0.3174], ["Ge", 0.8778, 0.875, 0.3174], ["Si", 0.0027, 0.0, 0.272], ["Ge", 0.2472, 0.25, 0.272], ["Si", 0.0027, 0.5, 0.272], ["Ge", 0.2472, 0.75, 0.272], ["Si", 0.5027, 0.0, 0.272], ["Ge", 0.7472, 0.25, 0.272], ["Si", 0.5027, 0.5, 0.272], ["Ge", 0.7472, 0.75, 0.272], ["Si", 0.1223, 0.375, 0.2267], ["Ge", 0.3778, 0.125, 0.2267], ["Si", 0.1223, 0.875, 0.2267], ["Ge", 0.3778, 0.625, 0.2267], ["Si", 0.6223, 0.375, 0.2267], ["Ge", 0.8778, 0.125, 0.2267], ["Si", 0.6223, 0.875, 0.2267], ["Ge", 0.8778, 0.625, 0.2267], ["Si", 0.0027, 0.25, 0.1813], ["Ge", 0.2472, 0.0, 0.1813], ["Si", 0.0027, 0.75, 0.1813], ["Ge", 0.2472, 0.5, 0.1813], ["Si", 0.5027, 0.25, 0.1813], ["Ge", 0.7472, 0.0, 0.1813], ["Si", 0.5027, 0.75, 0.1813], ["Ge", 0.7472, 0.5, 0.1813], ["Si", 0.1223, 0.125, 0.136], ["Ge", 0.3778, 0.375, 0.136], ["Si", 0.1223, 0.625, 0.136], ["Ge", 0.3778, 0.875, 0.136], ["Si", 0.6223, 0.125, 0.136], ["Ge", 0.8778, 0.375, 0.136], ["Si", 0.6223, 0.625, 0.136], ["Ge", 0.8778, 0.875, 0.136], ["Si", 0.0082, 0.9974, 0.0899], ["Ge", 0.2483, 0.2491, 0.0892], ["Si", 0.0022, 0.5035, 0.091], ["Ge", 0.2469, 0.7519, 0.0893], ["Si", 0.4994, 0.0003, 0.09], ["Ge", 0.7432, 0.252, 0.0902], ["Si", 0.4981, 0.5029, 0.0889], ["Ge", 0.7456, 0.7514, 0.0908], ["Si", 0.1209, 0.3768, 0.0453], ["Ge", 0.3763, 0.1237, 0.0421], ["Si", 0.1275, 0.8781, 0.0408], ["Ge", 0.382, 0.6347, 0.042], ["Si", 0.61, 0.3728, 0.0426], ["Ge", 0.8853, 0.1276, 0.0478], ["Si", 0.612, 0.866, 0.0449], ["Ge", 0.8858, 0.6388, 0.0458], ["Si", 0.9762, 0.276, 0.0029], ["Ge", 0.2678, 0.9894, 0.991], ["Si", 0.0256, 0.7363, 0.9962], ["Ge", 0.2303, 0.5212, 0.0012], ["Si", 0.5201, 0.2196, 0.9959], ["Ge", 0.7374, 0.0095, 0.01], ["Si", 0.4816, 0.7725, 0.9913], ["Ge", 0.7618, 0.4945, 0.0089], ["Sc", 0.6238, 0.3598, 0.8572], ["N", 0.0038, 0.9851, 0.8858], ["O", 0.2732, 0.6885, 0.6785], ["N", 0.6593, 0.235, 0.704], ["Ti", 0.2647, 0.0701, 0.6698], ["Sc", 0.0248, 0.6263, 0.5576], ["N", 0.532, 0.7402, 0.8562], ["N", 0.3239, 0.2453, 0.6654], ["Sc", 0.0556, 0.4611, 0.7461], ["N", 0.5253, 0.7107, 0.9437], ["Sc", 0.4603, 0.286, 0.6138], ["O", 0.985, 0.874, 0.7044], ["Sc", 0.8643, 0.882, 0.9103], ["O", 0.433, 0.3641, 0.7463], ["O", 0.523, 0.0044, 0.8927], ["O", 0.7723, 0.4847, 0.8682], ["O", 0.9677, 0.3083, 0.7727], ["O", 0.1179, 0.628, 0.9843], ["O", 0.8342, 0.0439, 0.547], ["N", 0.9764, 0.4635, 0.5129], ["Sc", 0.875, 0.3884, 0.5638], ["Sc", 0.3798, 0.1433, 0.8966], ["Sc", 0.0895, 0.1635, 0.7697], ["Sc", 0.5999, 0.0542, 0.8207], ["Ti", 0.601, 0.9248, 0.6391], ["O", 0.6052, 0.4954, 0.6802], ["O", 0.1109, 0.1377, 0.6397], ["N", 0.5987, 0.1504, 0.4851], ["O", 0.4758, 0.4551, 0.4969], ["O", 0.6723, 0.6494, 0.7657], ["O", 0.4762, 0.2224, 0.9453], ["O", 0.2776, 0.4809, 0.9468], ["O", 0.2824, 0.5426, 0.8565], ["N", 0.6108, 0.0731, 0.6087], ["O", 0.716, 0.3614, 0.7921], ["Sc", 0.1556, 0.4046, 0.5248], ["O", 0.9703, 0.2114, 0.8534], ["O", 0.2869, 0.9549, 0.5595], ["Sc", 0.9771, 0.4966, 0.651], ["N", 0.2743, 0.2825, 0.495], ["Ti", 0.5059, 0.5063, 0.5596], ["N", 0.9089, 0.1191, 0.712], ["N", 0.5015, 0.2151, 0.8443], ["N", 0.3747, 0.1877, 0.5672], ["O", 0.6319, 0.899, 0.7804], ["O", 0.7814, 0.7108, 0.6876], ["Sc", 0.2982, 0.977, 0.7869], ["O", 0.2338, 0.2563, 0.8878], ["N", 0.1824, 0.912, 0.6471], ["Ti", 0.8944, 0.8958, 0.5323], ["O", 0.6364, 0.5884, 0.5829], ["Sc", 0.4528, 0.0229, 0.5709], ["O", 0.9082, 0.0056, 0.6349], ["O", 0.6393, 0.1313, 0.9888], ["N", 0.9796, 0.8042, 0.5763], ["O", 0.6318, 0.6173, 0.4691], ["N", 0.7678, 0.7937, 0.5117], ["Sc", 0.1822, 0.428, 0.8915], ["O", 0.7553, 0.0046, 0.8671], ["O", 0.1006, 0.2535, 0.5583], ["Ti", 0.0262, 0.0318, 0.6836], ["N", 0.2414, 0.7323, 0.5843], ["Sc", 0.6269, 0.7545, 0.5541], ["O", 0.8049, 0.2295, 0.5997], ["N", 0.1277, 0.6122, 0.4838], ["O", 0.0318, 0.6782, 0.6489], ["Ti", 0.4495, 0.8422, 0.8907], ["N", 0.0009, 0.4567, 0.8861], ["Sc", 0.6369, 0.7914, 0.7234], ["Sc", 0.8351, 0.9697, 0.7513], ["Sc", 0.6548, 0.6295, 0.6468], ["O", 0.1982, 0.3293, 0.7558], ["O", 0.9011, 0.4738, 0.7102], ["Sc", 0.852, 0.3953, 0.9219], ["O", 0.4981, 0.9467, 0.5105], ["O", 0.9791, 0.7907, 0.9502], ["O", 0.2363, 0.1348, 0.8078], ["Sc", 0.1586, 0.3085, 0.6233], ["Ti", 0.1164, 0.7427, 0.6946], ["N", 0.3961, 0.4671, 0.6017], ["Sc", 0.854, 0.6302, 0.7441], ["Sc", 0.0422, 0.8161, 0.7856], ["N", 0.3168, 0.9086, 0.8504], ["O", 0.7516, 0.5334, 0.9526], ["O", 0.8559, 0.794, 0.7796], ["O", 0.0718, 0.0163, 0.5573], ["Ti", 0.1418, 0.8814, 0.5889], ["O", 0.5353, 0.759, 0.6713], ["O", 0.868, 0.3734, 0.9921], ["Ti", 0.9102, 0.0614, 0.8415], ["Sc", 0.7631, 0.1304, 0.6575], ["Sc", 0.2684, 0.7197, 0.833], ["O", 0.9778, 0.9124, 0.4814], ["O", 0.7324, 0.2634, 0.9001], ["Sc", 0.6646, 0.101, 0.9181], ["Sc", 0.2103, 0.1223, 0.5337], ["Sc", 0.7014, 0.1633, 0.5535], ["O", 0.8871, 0.5475, 0.5944], ["O", 0.4813, 0.8454, 0.592], ["Sc", 0.4541, 0.2738, 0.5118], ["N", 0.2304, 0.0343, 0.935], ["O", 0.2258, 0.8137, 0.7752], ["Sc", 0.8884, 0.8158, 0.6392], ["Sc", 0.9701, 0.1325, 0.5899], ["O", 0.9814, 0.339, 0.622], ["O", 0.7163, 0.8133, 0.6107], ["O", 0.7832, 0.2913, 0.5124], ["Sc", 0.6033, 0.4031, 0.7325], ["N", 0.9896, 0.0026, 0.7919], ["Ti", 0.3517, 0.7898, 0.5434], ["N", 0.1794, 0.0607, 0.7214], ["O", 0.7595, 0.1055, 0.7898], ["Sc", 0.6882, 0.761, 0.8174], ["O", 0.5698, 0.3384, 0.5627], ["O", 0.2978, 0.7436, 0.904], ["N", 0.1656, 0.4467, 0.6764], ["O", 0.1335, 0.0993, 0.4671], ["O", 0.1395, 0.4924, 0.5834], ["N", 0.4244, 0.9914, 0.6677], ["O", 0.0094, 0.2395, 0.9532], ["Sc", 0.172, 0.8844, 0.8967], ["Sc", 0.5374, 0.0913, 0.7114], ["N", 0.055, 0.6577, 0.7402], ["Sc", 0.805, 0.2426, 0.7488], ["O", 0.7994, 0.7327, 0.8755], ["Sc", 0.9459, 0.6163, 0.8597], ["Sc", 0.8928, 0.378, 0.8276], ["O", 0.3914, 0.8843, 0.9787], ["Sc", 0.3595, 0.8219, 0.6469], ["O", 0.0856, 0.7422, 0.8465], ["Ti", 0.29, 0.3618, 0.7069], ["Sc", 0.3936, 0.5853, 0.91], ["Sc", 0.6572, 0.6202, 0.904], ["Sc", 0.091, 0.1505, 0.9055], ["O", 0.9376, 0.5373, 0.8004], ["O", 0.5366, 0.4892, 0.89], ["O", 0.456, 0.0811, 0.7708], ["N", 0.6823, 0.9671, 0.6918], ["O", 0.2831, 0.8122, 0.4911], ["O", 0.7681, 0.9759, 0.9538], ["Sc", 0.378, 0.2421, 0.7952], ["O", 0.466, 0.6684, 0.5356], ["Sc", 0.2543, 0.5726, 0.6254]]}, "definitions": "The barrier for holes is the channel's valence edge less the insulator's, and that for electrons is the insulator's conduction edge less the channel's. By our own rule, the glass's valence edge passes over one filled level for every 20 anions, which in oxides usually puts it 0.2 to 0.7 eV under the highest, and with nitrogen can put it further. Its conduction edge passes over up to as many empty levels that are spread over fewer than ten atoms.", "run_times": ["r²SCAN and HSE06 on the channel's crystal in our DFT code (8 atoms): 40 s on 16 vCPUs (AMD EPYC).", "melt, quench and vibrations of the glass with PET-MAD, 6 runs (110 atoms): 1,039 to 2,743 s each on 4 vCPUs (AMD EPYC, Intel Xeon).", "r²SCAN relaxation of the glass in our DFT code, 6 runs (110 atoms): 439 to 828 s each on 16 vCPUs (Intel Xeon).", "levels of the glass in our DFT code, once with HSE06 and twice with dielectric-dependent PBE0, 6 runs (110 atoms): 447 to 686 s each on 16 vCPUs (AMD EPYC, Intel Xeon).", "melt and quench of the insulator on the channel with PET-MAD, 10 runs (231 atoms): 838 to 1,572 s each on 16 vCPUs (AMD EPYC, Intel Xeon).", "r²SCAN relaxation of the stack in our DFT code, 10 runs (231 atoms): 245 to 659 s each on 16 vCPUs (AMD EPYC, Intel Xeon)."]}